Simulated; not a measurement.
{"material": "amorphous SiO₂/largely crystalline HfO₂ with an oxide layer of 50% Ba and 50% V", "family": "dipole layers between amorphous silica and largely crystalline hafnia", "design": {"dopant": "Ba", "codopant": "V", "share": 50}, "added_cations_1e14_per_cm2": {"Ba": 3.63, "V": 3.63}, "method": "Learned potentials made this structure. NEP89 quenched the two films, and PET-MAD relaxed them, and then, with every mass set to 25 u, melted the middle of the stack at 5000 K, held it at 3200 K for 4.5 ps, cooled it to 1400 K in 9 ps and then to 100 K, and relaxed it. r²SCAN at 500 eV (PAW, Γ point, dipole correction) then relaxed it for up to 12 steps, towards 0.12 eV/Å. Atoms tagged 0 stayed where the potentials put them, and those tagged 2 moved as one body. The undoped stacks' and crystalline oxides' values were calculated beforehand in the DFT code, with the same PAW files. A threshold shift is the vacuum step of a blank, which is the same stack with a layer of HfO₂, less this stack's.", "check_against_measurements": "This method missed its check: for six elements, differences between mean shifts were 0.32 V off, where 0.25 was allowed and predicting no change gives 0.44. That supports a large change's direction, and not its size. The other quantities are unchecked. No measured shift was compared for Ba. No measured shift was compared for V.", "limits": "There is no silicon channel, gate metal or fixed charge, and the layer was put at the interface by hand. The potentials have no explicit long-range electrostatics. PET-MAD's energies favour large dipoles more than r²SCAN's do, so it probably exaggerates differences between layers. The slab's free faces can set its gap. The melt's height is fixed by an assumed volume for each oxide, which the added thickness mostly repeats.", "note": "This is one small glass. Its step scatters from glass to glass by 0.6 to 1.2 V, depending on the layer, so only the mean of many is a prediction. A state's shares are as the DFT code divides it among the atoms, and another division would give other shares.", "zero_of_the_shifts": "The blank only adds HfO₂ to HfO₂, which should shift nothing, yet its vacuum step lies 0.26 ± 0.05 V from that of the stack with no layer, for an unknown cause. So the zero of these shifts is unsure by about that much, and those from the blank were mostly more negative than the measured ones.", "threshold_shift_of_all_cells_V": {"mean": -0.621, "standard_error": 0.083, "cells": 127, "mean_from_the_stack_with_no_layer": -0.362}, "r2SCAN": {"vacuum_step_hafnia_less_silica_eV": -1.578, "slab_gap_eV": 1.605, "highest_filled_state_shares": {"O": 0.95, "Si": 0.04, "Hf": 0.0, "Ba": 0.01, "V": 0.0}, "lowest_empty_state_shares": {"O": 0.24, "Si": 0.0, "Hf": 0.02, "Ba": 0.0, "V": 0.74}, "threshold_shift_V": 0.433, "largest_force_left_eV_per_angstrom": 2.74, "dopants": {"Ba": {"effective_coordination_number": 5.87, "oxygen_bond_angstrom": 2.724, "share_of_its_oxygens_on_Si": 0.25, "share_of_its_oxygens_on_Hf": 0.5}, "V": {"effective_coordination_number": 3.71, "oxygen_bond_angstrom": 1.714, "share_of_its_oxygens_on_Si": 0.12, "share_of_its_oxygens_on_Hf": 0.53}}, "Si_O_Si_bridges": 45, "oxygens_on_one_Si": 6, "O_O_bonds": 0}, "structure_from_the_learned_potentials": {"cell_angstrom": [10.5, 10.5, 30.0], "elements": "O O O O O O O O O Si O O Si Si O Si Si Si O O O O O O O Si O O O O O Si O O O O O O O O O O Si Si Si O Si O O O Si O O O Si Si O O Si Si Si O Si O Si Si O O Si O Si Si O Hf O O Hf Hf Hf O O Hf Hf O O O O Hf O O O O Hf Hf Hf Hf Hf O O O O Hf Hf O O O Hf O Hf O O O Hf Hf O O Hf O O Hf O Hf O O O Hf Hf O O O O O O Hf O O O O O O O O O O O Ba V V Ba O O V O O Ba O O Ba O O O V O O O O", "tags": "0110111011010100010100100010011100100001110011011111110100010000010011112111221212211112112211111122211222221222112122222212122111112212221211111111111111111111111111", "positions_angstrom": [[2.528, 2.356, 7.872], [4.096, 6.193, 9.607], [9.76, 10.339, 10.938], [9.384, 2.866, 5.599], [2.716, 2.537, 12.271], [8.502, 4.608, 12.384], [0.907, 8.85, 12.387], [5.701, 1.542, 8.257], [4.246, 1.81, 10.335], [2.845, 7.179, 9.797], [9.777, 0.232, 5.868], [1.922, 6.58, 11.008], [1.121, 2.605, 8.646], [10.456, 10.201, 12.395], [4.651, 5.591, 5.329], [5.046, 5.304, 8.483], [5.757, 1.38, 6.644], [9.4, 9.212, 9.838], [10.267, 6.33, 7.684], [6.606, 3.536, 13.524], [6.161, 8.542, 7.986], [0.676, 4.146, 8.489], [7.034, 9.653, 14.477], [8.3, 8.687, 6.317], [2.06, 7.514, 8.47], [2.782, 2.344, 6.253], [3.567, 10.427, 12.091], [6.246, 7.569, 5.544], [6.214, 5.723, 7.452], [10.42, 7.988, 10.13], [3.145, 8.651, 10.344], [9.834, 4.99, 11.588], [2.756, 3.814, 5.565], [6.211, 10.37, 6.17], [6.671, 2.455, 10.869], [10.495, 1.789, 7.804], [9.468, 9.701, 8.323], [2.093, 6.323, 6.16], [4.251, 1.66, 6.031], [5.556, 9.225, 10.535], [1.195, 2.077, 10.155], [7.915, 8.758, 10.073], [6.706, 8.83, 6.49], [8.045, 3.649, 6.185], [4.233, 9.054, 11.466], [7.769, 1.203, 12.82], [3.29, 5.213, 6.148], [3.646, 5.908, 16.717], [0.633, 1.157, 12.592], [6.433, 6.673, 9.88], [3.887, 1.49, 11.874], [5.488, 3.997, 9.325], [4.458, 8.039, 12.676], [10.262, 6.414, 12.262], [1.117, 7.121, 7.198], [6.616, 2.253, 12.501], [1.428, 1.684, 5.604], [7.371, 4.934, 5.357], [9.78, 4.975, 8.451], [1.184, 2.416, 11.737], [6.162, 5.963, 5.846], [6.855, 2.518, 6.209], [9.676, 9.382, 6.752], [8.59, 4.231, 7.625], [10.389, 1.69, 6.172], [6.478, 8.236, 9.584], [3.717, 4.89, 7.678], [0.492, 8.458, 6.507], [8.105, 0.264, 14.108], [9.426, 5.151, 10.025], [5.57, 2.41, 9.632], [0.666, 7.51, 11.483], [3.514, 9.071, 24.671], [3.491, 4.145, 19.376], [3.528, 0.237, 20.983], [5.208, 5.686, 18.952], [1.765, 2.67, 24.241], [1.766, 7.92, 24.238], [1.725, 1.662, 20.552], [7.017, 6.63, 24.607], [3.428, 2.796, 20.855], [3.514, 5.256, 23.14], [5.266, 7.919, 24.239], [0.182, 2.228, 16.771], [8.834, 8.314, 18.918], [5.189, 0.312, 19.019], [6.924, 5.478, 20.948], [0.019, 0.006, 23.14], [3.494, 7.998, 20.685], [2.129, 2.722, 18.582], [0.013, 3.821, 24.664], [5.264, 9.386, 22.851], [8.801, 1.834, 20.597], [5.254, 1.641, 20.531], [5.348, 6.979, 20.592], [10.483, 9.48, 19.39], [6.974, 4.22, 19.153], [7.098, 8.029, 20.78], [0.016, 6.632, 24.607], [3.517, 1.381, 24.613], [1.766, 4.135, 22.849], [7.025, 9.559, 19.266], [3.631, 9.455, 19.291], [8.768, 9.39, 22.847], [1.768, 1.408, 22.659], [8.769, 6.661, 22.653], [8.765, 2.668, 24.234], [0.016, 9.073, 24.665], [8.802, 1.093, 17.246], [7.013, 3.819, 24.66], [5.262, 1.407, 22.653], [7.017, 1.38, 24.604], [8.782, 6.831, 20.473], [1.667, 6.797, 20.582], [5.265, 6.658, 22.655], [8.302, 2.756, 18.427], [5.264, 2.669, 24.234], [8.765, 4.138, 22.846], [8.771, 1.41, 22.651], [0.015, 5.255, 23.139], [1.768, 6.657, 22.655], [7.016, 0.003, 23.138], [1.065, 7.022, 16.463], [3.516, 3.822, 24.666], [8.86, 0.35, 19.294], [7.015, 5.255, 23.138], [3.516, 0.004, 23.144], [0.047, 5.559, 20.937], [7.051, 2.853, 20.702], [5.36, 8.346, 19.034], [3.49, 5.452, 20.986], [0.144, 0.244, 21.034], [1.768, 9.384, 22.847], [8.767, 7.922, 24.235], [6.926, 0.297, 20.969], [3.515, 6.63, 24.61], [0.016, 1.38, 24.61], [5.263, 4.136, 22.844], [2.143, 5.72, 18.782], [7.016, 9.071, 24.664], [5.168, 3.127, 19.012], [0.034, 2.746, 20.358], [8.43, 5.608, 18.881], [1.847, 0.235, 19.03], [6.027, 7.361, 16.509], [10.443, 4.469, 17.85], [7.885, 4.743, 14.052], [5.346, 5.993, 17.135], [5.502, 5.777, 11.968], [8.456, 1.262, 15.32], [9.002, 4.666, 15.245], [1.429, 1.247, 17.409], [3.301, 8.56, 17.226], [7.455, 10.111, 17.346], [8.508, 7.953, 15.916], [5.137, 1.687, 12.871], [2.534, 0.887, 16.306], [4.626, 9.397, 14.952], [0.422, 3.825, 11.904], [0.02, 10.368, 17.391], [9.468, 9.934, 13.651], [2.344, 7.138, 17.45], [0.012, 8.045, 20.831], [1.604, 8.13, 18.916], [7.17, 6.226, 14.122], [6.354, 4.688, 16.898]]}, "structure_after_r2SCAN": {"cell_angstrom": [10.5, 10.5, 30.0], "elements": "O O O O O O O O O Si O O Si Si O Si Si Si O O O O O O O Si O O O O O Si O O O O O O O O O O Si Si Si O Si O O O Si O O O Si Si O O Si Si Si O Si O Si Si O O Si O Si Si O Hf O O Hf Hf Hf O O Hf Hf O O O O Hf O O O O Hf Hf Hf Hf Hf O O O O Hf Hf O O O Hf O Hf O O O Hf Hf O O Hf O O Hf O Hf O O O Hf Hf O O O O O O Hf O O O O O O O O O O O Ba V V Ba O O V O O Ba O O Ba O O O V O O O O", "tags": "0110111011010100010100100010011100100001110011011111110100010000010011112111221212211112112211111122211222221222112122222212122111112212221211111111111111111111111111", "positions_angstrom": [[2.528, 2.356, 7.872], [4.133, 6.188, 9.621], [9.859, 10.37, 10.867], [9.384, 2.866, 5.599], [2.53, 2.634, 12.284], [8.285, 4.771, 12.362], [0.917, 8.794, 12.323], [5.701, 1.542, 8.257], [4.133, 2.134, 10.289], [2.839, 7.142, 9.797], [9.777, 0.232, 5.868], [1.856, 6.51, 10.94], [1.121, 2.605, 8.646], [10.452, 10.135, 12.354], [4.651, 5.591, 5.329], [5.046, 5.304, 8.483], [5.757, 1.38, 6.644], [9.369, 9.229, 9.835], [10.267, 6.33, 7.684], [7.228, 2.728, 13.442], [6.161, 8.542, 7.986], [0.676, 4.146, 8.489], [7.099, 8.528, 14.198], [8.3, 8.687, 6.317], [2.06, 7.514, 8.47], [2.782, 2.344, 6.253], [3.439, 10.615, 11.834], [6.246, 7.569, 5.544], [6.214, 5.723, 7.452], [10.277, 7.919, 10.142], [3.108, 8.587, 10.396], [9.667, 4.982, 11.583], [2.756, 3.814, 5.565], [6.211, 10.37, 6.17], [6.662, 2.139, 10.788], [10.495, 1.789, 7.804], [9.468, 9.701, 8.323], [2.093, 6.323, 6.16], [4.251, 1.66, 6.031], [5.444, 9.366, 10.462], [1.13, 2.092, 10.167], [7.837, 9.001, 10.111], [6.706, 8.83, 6.49], [8.045, 3.649, 6.185], [4.158, 9.198, 11.447], [7.105, 0.228, 12.59], [3.29, 5.213, 6.148], [3.199, 5.141, 16.41], [0.55, 1.121, 12.646], [6.473, 6.834, 9.974], [3.743, 1.68, 11.785], [5.632, 4.027, 9.305], [4.438, 8.325, 12.752], [10.233, 6.347, 12.253], [1.117, 7.121, 7.198], [6.538, 1.73, 12.36], [1.428, 1.684, 5.604], [7.371, 4.934, 5.357], [9.78, 4.975, 8.451], [1.016, 2.397, 11.754], [6.162, 5.963, 5.846], [6.855, 2.518, 6.209], [9.676, 9.382, 6.752], [8.59, 4.231, 7.625], [10.389, 1.69, 6.172], [6.446, 8.378, 9.602], [3.717, 4.89, 7.678], [0.492, 8.458, 6.507], [7.777, -0.554, 13.863], [9.356, 5.126, 10.01], [5.564, 2.432, 9.601], [0.615, 7.448, 11.446], [2.973, 8.192, 24.432], [2.959, 3.293, 19.127], [2.972, -0.622, 20.754], [4.671, 4.865, 18.68], [1.224, 1.792, 24.002], [1.224, 7.041, 24.0], [1.186, 0.8, 20.331], [6.476, 5.752, 24.368], [2.877, 1.935, 20.593], [2.973, 4.377, 22.901], [4.724, 7.04, 24.0], [-0.411, 1.366, 16.555], [8.313, 7.45, 18.68], [4.62, -0.513, 18.772], [6.379, 4.609, 20.707], [-0.523, -0.873, 22.901], [2.952, 7.126, 20.5], [1.58, 1.883, 18.308], [-0.528, 2.942, 24.425], [4.723, 8.507, 22.612], [8.258, 0.951, 20.366], [4.714, 0.793, 20.286], [4.821, 6.11, 20.367], [9.959, 8.625, 19.148], [6.468, 3.364, 18.912], [6.587, 7.156, 20.542], [-0.525, 5.753, 24.368], [2.975, 0.502, 24.374], [1.224, 3.256, 22.61], [6.491, 8.689, 19.061], [3.069, 8.589, 19.107], [8.226, 8.511, 22.608], [1.226, 0.53, 22.42], [8.227, 5.782, 22.414], [8.224, 1.79, 23.995], [-0.525, 8.194, 24.426], [8.244, 0.246, 17.012], [6.471, 2.941, 24.421], [4.721, 0.528, 22.414], [6.475, 0.501, 24.365], [8.269, 5.956, 20.236], [1.153, 5.941, 20.334], [4.724, 5.779, 22.416], [7.764, 1.894, 18.188], [4.722, 1.791, 23.995], [8.223, 3.259, 22.607], [8.23, 0.531, 22.412], [-0.527, 4.376, 22.9], [1.226, 5.778, 22.417], [6.474, -0.876, 22.899], [0.616, 6.238, 16.228], [2.974, 2.944, 24.428], [8.308, -0.523, 19.047], [6.473, 4.376, 22.9], [2.974, -0.874, 22.906], [-0.469, 4.694, 20.684], [6.518, 1.982, 20.463], [4.804, 7.525, 18.877], [2.962, 4.572, 20.738], [-0.404, -0.615, 20.792], [1.227, 8.505, 22.608], [8.225, 7.043, 23.996], [6.387, -0.572, 20.736], [2.974, 5.751, 24.372], [-0.526, 0.501, 24.372], [4.722, 3.257, 22.606], [1.672, 4.906, 18.508], [6.474, 8.192, 24.425], [4.635, 2.295, 18.787], [-0.516, 1.883, 20.127], [7.926, 4.74, 18.651], [1.29, -0.593, 18.778], [5.66, 6.556, 16.55], [9.956, 3.641, 17.605], [7.844, 4.243, 13.983], [4.895, 5.145, 16.896], [5.569, 6.105, 12.085], [7.714, 0.434, 15.127], [9.016, 4.338, 15.14], [0.881, 0.425, 17.184], [2.826, 7.78, 17.018], [6.842, 9.258, 17.121], [8.291, 7.043, 15.941], [4.962, 1.905, 12.821], [1.986, 0.124, 16.069], [4.704, 9.079, 15.291], [0.106, 3.709, 11.935], [-0.55, 9.491, 17.144], [9.362, 9.763, 13.479], [1.923, 6.317, 17.172], [-0.517, 7.183, 20.583], [1.121, 7.31, 18.699], [6.78, 5.382, 14.3], [5.891, 3.819, 16.703]]}, "run_times": ["melt and quench of 2 cells with the learned potential PET-MAD, 64 runs (166 atoms): 2,913 to 5,235 s each on 4 vCPUs (AMD EPYC, Intel Xeon).", "r²SCAN relaxation, 128 runs (166 atoms): 122 to 1,188 s each on 16 vCPUs (AMD EPYC, Intel Xeon).", "HSE06 single point, 4 runs (166 atoms): 581 to 1,053 s each on 16 vCPUs (AMD EPYC)."]}